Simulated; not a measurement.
{"formula": "CdS2O7", "space_group": "P2_1/c", "property": "relaxed structure and formation energy", "method": {"name": "r²SCAN", "program": "dft", "known_error": "On oxides and halides in our tests, it missed measured formation enthalpies by 0.07 eV per atom and volumes by 1% on average. Its competing phases and elements may have used any of our builds. Put on one zero, their energies agreed within 0.13 meV per atom in nine of ten, but about one magnetic run in fifty ended in another state."}, "notes": ["A learned potential took the relaxation's first steps, and DFT finished it. No distortion of lower symmetry was looked for, except any that an order of spins or orbitals brings, so the crystal may be unstable against one.", "The hull is built from a list of measured and predicted phases of these elements, in the same method. Most of those were relaxed by a learned potential and then loosely by DFT, which in a few left the potential's cell as it was.", "A label such as S1 counts that element's sites, in the structure's order.", "The formation energy is relative to hcp Cd, orthorhombic S₈ and O₂ molecules.", "Our list of phases has no other structure of this formula, so none was compared.", "The gap in r²SCAN is typically 20 to 30% too narrow, by our tests."], "structure": {"cell": {"a": 5.201, "b": 13.012, "c": 9.682, "beta": 121.1}, "sites": [["Cd", "4e", 0.1337, 0.1534, 0.3299], ["S", "4e", 0.2774, 0.6825, 0.5877], ["S", "4e", 0.3654, 0.0228, 0.6914], ["O", "4e", 0.0055, 0.6726, 0.432], ["O", "4e", 0.1824, 0.5129, 0.2547], ["O", "4e", 0.2367, 0.1099, 0.5832], ["O", "4e", 0.238, 0.7412, 0.7028], ["O", "4e", 0.3254, 0.5636, 0.6516], ["O", "4e", 0.4555, 0.209, 0.9158], ["O", "4e", 0.4718, 0.5583, 0.1313]], "relaxed_in": "r²SCAN", "before_relaxation": {"source": "a calculated one from the Materials Project", "space_group": "P2_1/c", "cell": {"a": 5.184, "b": 13.001, "c": 9.632, "beta": 121}, "sites": [["Cd", "4e", 0.1351, 0.1542, 0.3306], ["S", "4e", 0.2766, 0.6821, 0.5876], ["S", "4e", 0.3645, 0.0223, 0.692], ["O", "4e", 0.0036, 0.6725, 0.4328], ["O", "4e", 0.1845, 0.5137, 0.257], ["O", "4e", 0.2339, 0.1091, 0.584], ["O", "4e", 0.2405, 0.7407, 0.704], ["O", "4e", 0.3253, 0.5634, 0.6517], ["O", "4e", 0.458, 0.2083, 0.9178], ["O", "4e", 0.4703, 0.5582, 0.1309]]}}, "values": {"formation_energy_eV_per_atom": -1.415, "energy_above_hull_meV_per_atom": 0, "cohesive_energy_eV_per_atom": 4.1, "band_gap_eV": 5.05, "gap_is_direct": false, "least_direct_gap_eV": 5.07, "density_g_per_cm3": 3.42, "volume_Å3_per_atom": 14.03, "magnetic_order": "none", "dimensions_of_bonding": 3, "is_polar": false, "nearest_neighbours_Å": {"S–O": 1.44, "Cd–O": 2.26}, "neighbours": {"Cd": "6 O (3 at 2.26, 2 at 2.29 and 1 at 2.31 Å) [CdO₆ octahedron, angles 85 to 95°]", "S1 and S2": "4 O (3 at 1.44 to 1.45 and 1 at 1.63 to 1.64 Å)", "O1, O2, O3, O4, O6 and O7": "1 S at 1.44 to 1.45 Å and 1 Cd at 2.26 to 2.31 Å (S–O–Cd 127 to 147°)", "O5": "2 S at 1.63 and 1.64 Å (123° apart)"}, "lowest_mixture_of_other_formulas": [{"formula": "CdSO4", "space_group": "Pmn2_1", "share_of_atoms": 0.6, "formation_energy_eV_per_atom": -1.533, "structure_is_from": "the Materials Project"}, {"formula": "SO3", "space_group": "P2_1/c", "share_of_atoms": 0.4, "formation_energy_eV_per_atom": -1.117, "structure_is_from": "the Materials Project"}], "energy_above_that_mixture_meV_per_atom": -48}, "notes_on_the_results": {"notes": ["Through its 6 O, Cd shares corners with 6 S. Through its 4 O, each S shares corners with 3 Cd and 1 S (S–O–S 123°).", "The relaxed crystal is itself among the listed phases, one from the Materials Project, and the Materials Project or the COD lists a sample in its space group.", "No moments survive from a start with parallel spins.", "The band gap is indirect, from a point near k = (0.31, 0, −0.32) to Γ. The least direct gap lies at Γ. Here k is in the reciprocal axes of the conventional cell."]}, "run_times": {"relaxation_and_ground_state": ["The learned potential PET-MAD, first guess at the structure, which DFT may not use (40 atoms): 25 s on 4 vCPUs (AMD EPYC).", "r²SCAN single point, 2 runs (40 atoms): 15 s (24 k-points, spin-polarised) and 19 s (72 k-points) on 16 vCPUs (AMD EPYC).", "r²SCAN relaxation (40 atoms, 24 k-points, 9 steps): 22 s on 16 vCPUs (AMD EPYC).", "r²SCAN single point with band energies, 2 runs (40 atoms, 24 k-points): 13 s (bands at 16 k-points) and 24 s (bands at 56 k-points) on 16 vCPUs (AMD EPYC).", "Together these used 26 vCPU-minutes."]}}